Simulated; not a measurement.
{"material": "amorphous SiO₂/largely crystalline HfO₂ with an oxide layer of 50% Gd and 50% Ho", "family": "dipole layers between amorphous silica and largely crystalline hafnia", "design": {"dopant": "Ho", "codopant": "Gd", "share": 50}, "added_cations_1e14_per_cm2": {"Gd": 3.63, "Ho": 3.63}, "method": "Learned potentials made this structure. NEP89 quenched the two films, and PET-MAD relaxed them, and then, with every mass set to 25 u, melted the middle of the stack at 5000 K, held it at 3200 K for 4.5 ps, cooled it to 1400 K in 9 ps and then to 100 K, and relaxed it. r²SCAN in VASP at 420 eV (PAW, Γ point, dipole correction) then relaxed it for up to 12 steps, towards 0.12 eV/Å. Atoms tagged 0 stayed where the potentials put them, and those tagged 2 moved as one body. A threshold shift is the vacuum step of a blank, which is the same stack with a layer of HfO₂, less this stack's. The learned potential is poor for open 4f shells, so it melted Y in place of Gd, and only the DFT relaxation tells the two apart. There Gd is trivalent, with its 4f electrons held in the core, so their levels are left out of the gap. The learned potential is poor for open 4f shells, so it melted Y in place of Ho, and only the DFT relaxation tells the two apart. There Ho is trivalent, with its 4f electrons held in the core, so their levels are left out of the gap. Our DFT code has no PAW file of Eu, Gd or Yb with 4f in the core, so VASP calculated these cells. The undoped ones are our DFT code's.", "check_against_measurements": "This method missed its check: for six elements, differences between mean shifts were 0.32 V off, where 0.25 was allowed and predicting no change gives 0.44. That supports a large change's direction, and not its size. The other quantities are unchecked. Measured with Gd alone, in other stacks: about −0.35 V from a cap of unknown dose, though +0.11 V without the gate's silicon overlayer (Caraveo-Frescas et al., Applied Physics Letters, 2012). No measured shift was compared for Ho.", "limits": "There is no silicon channel, gate metal or fixed charge, and the layer was put at the interface by hand. The potentials have no explicit long-range electrostatics. PET-MAD's energies favour large dipoles more than r²SCAN's do, so it probably exaggerates differences between layers. The slab's free faces can set its gap. The melt's height is fixed by an assumed volume for each oxide, which the added thickness mostly repeats.", "note": "This is one small glass. Its step scatters from glass to glass by 0.6 to 1.2 V, depending on the layer, so only the mean of many is a prediction. A state's shares are of its weight inside VASP's PAW spheres, and another division would give other shares.", "caution": "Some of these results are doubtful; see the notes after them.", "zero_of_the_shifts": "The blank only adds HfO₂ to HfO₂, which should shift nothing, yet its vacuum step lies 0.26 ± 0.05 V from that of the stack with no layer, for an unknown cause. So the zero of these shifts is unsure by about that much, and those from the blank were mostly more negative than the measured ones.", "threshold_shift_of_all_cells_V": {"mean": -0.358, "standard_error": 0.07, "cells": 127, "mean_from_the_stack_with_no_layer": -0.099}, "r2SCAN": {"vacuum_step_hafnia_less_silica_eV": -2.042, "slab_gap_eV": 3.803, "highest_filled_state_shares": {"O": 0.97, "Si": 0.0, "Hf": 0.0, "Gd": 0.02, "Ho": 0.0}, "lowest_empty_state_shares": {"O": 0.12, "Si": 0.0, "Hf": 0.86, "Gd": 0.0, "Ho": 0.01}, "threshold_shift_V": 1.495, "largest_force_left_eV_per_angstrom": 0.411, "dopants": {"Gd": {"effective_coordination_number": 4.7, "oxygen_bond_angstrom": 2.259, "share_of_its_oxygens_on_Si": 0.76, "share_of_its_oxygens_on_Hf": 0.18}, "Ho": {"effective_coordination_number": 5.44, "oxygen_bond_angstrom": 2.281, "share_of_its_oxygens_on_Si": 0.4, "share_of_its_oxygens_on_Hf": 0.65}}, "Si_O_Si_bridges": 40, "oxygens_on_one_Si": 16, "O_O_bonds": 0}, "structure_from_the_learned_potentials": {"cell_angstrom": [10.5, 10.5, 29.0], "elements": "O O Si Si O O O O O Si O O O Si Si Si O O Si O Si O O Si O Si O Si O O O O O O O Si Si O Si O Si Si Si O O O Si Si O Si O O O O Si O O Si O O O O O O Si O O O O O Si O Hf O O O O Hf Hf Hf O O O O O Hf O Hf O Hf O O O O Hf Hf O O Hf O O O Hf Hf Hf O O O O Hf O O Hf O O Hf Hf O O O O O O O O Hf O Hf O O O O Hf O O O Hf Hf O Hf O O Hf O O Gd Gd O O O O O Gd O Gd O O Ho O O O Ho Ho Ho", "tags": "01011100010100111110101100111011011000000010000101000001101110110101001122121222111121212111222212121112122211222112112212211112111212212221121211111111111111111111", "positions_angstrom": [[4.548, 9.423, 6.226], [9.841, 3.464, 9.316], [1.286, 8.733, 8.835], [0.517, 2.403, 9.746], [3.499, 7.229, 15.974], [3.703, 0.278, 10.213], [8.358, 1.677, 8.396], [8.595, 7.397, 7.689], [8.01, 4.345, 7.501], [4.139, 6.321, 10.294], [7.079, 8.586, 5.736], [0.082, 1.267, 10.84], [4.397, 6.359, 8.612], [4.321, 5.8, 7.116], [5.534, 1.816, 16.793], [4.366, 2.761, 12.283], [8.784, 8.921, 9.861], [8.728, 10.484, 14.729], [8.553, 6.541, 11.926], [0.946, 1.65, 8.378], [9.339, 7.502, 9.161], [2.76, 8.645, 8.147], [5.994, 1.311, 9.63], [5.977, 5.053, 12.542], [8.089, 6.135, 5.51], [7.242, 4.876, 6.156], [7.355, 0.004, 11.815], [4.372, 1.578, 9.638], [4.198, 1.722, 17.726], [6.336, 0.711, 5.254], [4.08, 7.806, 10.86], [2.764, 5.531, 10.761], [6.229, 2.314, 7.293], [5.82, 3.408, 12.69], [5.428, 5.673, 13.908], [0.662, 1.818, 6.767], [0.393, 9.435, 6.16], [3.767, 2.085, 8.228], [6.037, 2.273, 5.696], [2.039, 2.406, 6.191], [8.977, 3.139, 7.965], [6.831, 1.205, 8.294], [0.678, 10.373, 11.42], [0.237, 0.528, 5.861], [6.647, 10.227, 7.673], [4.456, 2.57, 5.555], [3.451, 2.866, 6.81], [8.382, 9.372, 11.396], [1.895, 8.942, 5.718], [2.051, 4.291, 11.55], [9.952, 2.892, 6.682], [6.951, 3.549, 5.184], [3.434, 4.455, 7.092], [9.718, 8.455, 5.567], [8.378, 7.651, 6.102], [5.366, 5.551, 11.118], [1.742, 3.212, 10.366], [3.227, 8.516, 6.573], [9.88, 9.612, 12.122], [0.701, 4.42, 12.405], [1.888, 0.008, 12.471], [3.613, 6.975, 6.246], [8.378, 2.464, 14.315], [4.306, 2.803, 10.684], [6.135, 9.835, 6.175], [8.936, 6.415, 10.344], [0.512, 7.299, 9.011], [7.851, 8.0, 12.163], [0.296, 9.447, 7.773], [5.799, 5.492, 6.55], [9.22, 1.431, 15.272], [1.286, 9.444, 10.258], [1.546, 0.196, 22.286], [5.381, 8.95, 21.807], [6.547, 7.242, 20.157], [0.178, 0.2, 23.759], [10.343, 7.477, 16.328], [9.383, 1.946, 23.387], [1.546, 7.196, 22.285], [9.383, 8.944, 23.389], [2.829, 10.164, 16.28], [1.393, 1.887, 18.014], [8.603, 5.711, 18.183], [1.439, 0.254, 20.114], [5.426, 7.199, 23.765], [8.606, 7.624, 17.448], [8.238, 0.196, 23.815], [5.77, 5.46, 19.511], [2.658, 1.946, 22.003], [2.662, 5.372, 19.622], [6.64, 3.679, 20.172], [4.134, 3.91, 19.606], [0.179, 7.199, 23.76], [8.238, 3.696, 23.814], [4.131, 8.944, 23.39], [6.795, 7.196, 22.291], [9.589, 3.498, 18.924], [0.131, 5.452, 21.802], [2.88, 0.14, 18.355], [7.906, 1.946, 22.003], [9.443, 9.472, 17.828], [6.967, 8.994, 18.116], [10.168, 5.537, 19.554], [1.546, 3.696, 22.286], [5.51, 9.017, 19.628], [8.238, 7.195, 23.816], [5.427, 0.198, 23.764], [7.907, 5.447, 22.002], [9.634, 6.513, 13.137], [5.188, 2.137, 19.714], [7.909, 8.945, 22.003], [5.427, 3.698, 23.765], [4.13, 5.445, 23.392], [2.583, 3.929, 15.895], [1.338, 3.789, 20.26], [4.131, 1.945, 23.392], [7.958, 0.292, 18.318], [4.121, 6.617, 19.32], [0.132, 8.95, 21.803], [5.38, 5.451, 21.808], [5.241, 9.489, 13.885], [0.178, 3.697, 23.758], [2.986, 3.697, 23.814], [1.206, 5.191, 18.142], [4.35, 9.182, 18.05], [0.269, 2.058, 19.698], [7.596, 7.854, 15.751], [6.796, 0.195, 22.292], [9.799, 4.272, 15.938], [1.388, 6.845, 20.195], [9.52, 7.481, 19.528], [2.986, 0.196, 23.814], [1.82, 8.281, 16.318], [0.131, 1.951, 21.801], [2.66, 8.946, 21.999], [1.567, 8.973, 18.246], [9.382, 5.446, 23.388], [6.794, 3.696, 22.291], [5.38, 1.951, 21.808], [0.969, 3.547, 16.806], [6.677, 0.218, 20.053], [2.985, 7.196, 23.813], [0.058, 9.194, 19.567], [2.658, 5.446, 22.001], [9.384, 0.524, 19.717], [6.564, 0.803, 13.726], [4.007, 9.608, 11.918], [4.345, 1.338, 13.06], [6.018, 0.463, 16.062], [7.639, 5.243, 12.386], [6.593, 2.017, 18.111], [8.774, 1.611, 16.855], [9.598, 4.302, 13.735], [3.116, 3.709, 12.698], [2.083, 0.644, 14.531], [5.725, 3.096, 15.864], [0.341, 1.826, 15.204], [5.388, 8.766, 15.923], [5.994, 5.211, 17.551], [1.072, 9.158, 14.692], [4.143, 0.367, 19.934], [9.476, 8.413, 14.415], [7.94, 3.841, 17.278], [4.488, 5.07, 15.762]]}, "structure_after_r2SCAN": {"cell_angstrom": [10.5, 10.5, 29.0], "elements": "O O Si Si O O O O O Si O O O Si Si Si O O Si O Si O O Si O Si O Si O O O O O O O Si Si O Si O Si Si Si O O O Si Si O Si O O O O Si O O Si O O O O O O Si O O O O O Si O Hf O O O O Hf Hf Hf O O O O O Hf O Hf O Hf O O O O Hf Hf O O Hf O O O Hf Hf Hf O O O O Hf O O Hf O O Hf Hf O O O O O O O O Hf O Hf O O O O Hf O O O Hf Hf O Hf O O Hf O O Gd Gd O O O O O Gd O Gd O O Ho O O O Ho Ho Ho", "tags": "01011100010100111110101100111011011000000010000101000001101110110101001122121222111121212111222212121112122211222112112212211112111212212221121211111111111111111111", "positions_angstrom": [[4.548, 9.423, 6.226], [9.842, 3.496, 9.301], [1.286, 8.733, 8.835], [0.514, 2.439, 9.717], [3.701, 7.68, 15.753], [3.758, 0.316, 10.246], [8.358, 1.677, 8.396], [8.595, 7.397, 7.689], [8.01, 4.345, 7.501], [4.158, 6.383, 10.239], [7.079, 8.586, 5.736], [0.051, 1.312, 10.799], [4.397, 6.359, 8.612], [4.321, 5.8, 7.116], [5.697, 2.262, 16.498], [4.348, 2.921, 12.245], [8.881, 9.038, 9.759], [8.939, 10.835, 14.575], [8.496, 6.783, 11.861], [0.946, 1.65, 8.378], [9.351, 7.562, 9.126], [2.76, 8.645, 8.147], [6.002, 1.363, 9.628], [5.994, 5.221, 12.44], [8.089, 6.135, 5.51], [7.242, 4.876, 6.156], [7.568, 0.298, 11.635], [4.385, 1.62, 9.637], [4.368, 2.183, 17.446], [6.336, 0.711, 5.254], [4.059, 7.846, 10.846], [2.794, 5.579, 10.648], [6.229, 2.314, 7.293], [5.808, 3.582, 12.63], [5.391, 5.944, 13.72], [0.662, 1.818, 6.767], [0.393, 9.435, 6.16], [3.767, 2.085, 8.228], [6.037, 2.273, 5.696], [2.039, 2.406, 6.191], [8.977, 3.139, 7.965], [6.831, 1.205, 8.294], [0.721, 10.449, 11.361], [0.237, 0.528, 5.861], [6.647, 10.227, 7.673], [4.456, 2.57, 5.555], [3.451, 2.866, 6.81], [8.444, 9.54, 11.261], [1.895, 8.942, 5.718], [2.039, 4.392, 11.429], [9.952, 2.892, 6.682], [6.951, 3.549, 5.184], [3.434, 4.455, 7.092], [9.718, 8.455, 5.567], [8.378, 7.651, 6.102], [5.416, 5.626, 10.994], [1.754, 3.228, 10.329], [3.227, 8.516, 6.573], [9.938, 9.658, 12.057], [0.678, 4.68, 12.193], [1.935, 0.198, 12.367], [3.613, 6.975, 6.246], [8.426, 2.783, 14.112], [4.319, 2.876, 10.652], [6.135, 9.835, 6.175], [8.881, 6.522, 10.305], [0.512, 7.299, 9.011], [7.744, 8.222, 11.976], [0.296, 9.447, 7.773], [5.799, 5.492, 6.55], [9.348, 1.819, 15.058], [1.326, 9.476, 10.238], [1.816, 0.707, 21.943], [5.651, 9.461, 21.464], [6.806, 7.754, 19.846], [0.448, 0.71, 23.416], [10.522, 7.893, 16.203], [9.653, 2.456, 23.043], [1.816, 7.707, 21.942], [9.653, 9.455, 23.046], [2.985, 10.607, 16.038], [1.589, 2.357, 17.697], [8.694, 6.174, 18.118], [1.679, 0.768, 19.807], [5.696, 7.71, 23.422], [8.786, 8.06, 17.268], [8.508, 0.706, 23.471], [6.053, 5.967, 19.201], [2.928, 2.457, 21.659], [2.927, 5.874, 19.286], [6.909, 4.171, 19.825], [4.392, 4.414, 19.302], [0.449, 7.709, 23.416], [8.508, 4.207, 23.47], [4.4, 9.455, 23.047], [7.065, 7.707, 21.948], [9.916, 3.999, 18.553], [0.401, 5.962, 21.459], [3.096, 0.609, 18.072], [8.176, 2.457, 21.66], [9.601, 9.931, 17.58], [7.141, 9.473, 17.828], [10.442, 6.039, 19.28], [1.816, 4.207, 21.942], [5.724, 9.51, 19.326], [8.507, 7.706, 23.473], [5.696, 0.708, 23.42], [8.177, 5.958, 21.659], [9.611, 6.851, 13.035], [5.394, 2.636, 19.401], [8.179, 9.456, 21.66], [5.697, 4.208, 23.422], [4.4, 5.956, 23.048], [2.673, 4.388, 15.662], [1.605, 4.287, 19.929], [4.401, 2.455, 23.049], [8.151, 0.762, 18.033], [4.399, 7.106, 19.023], [0.402, 9.461, 21.459], [5.65, 5.961, 21.465], [5.531, 9.732, 13.713], [0.448, 4.208, 23.414], [3.256, 4.208, 23.47], [1.434, 5.715, 17.845], [4.524, 9.644, 17.794], [0.517, 2.544, 19.383], [7.794, 8.221, 15.568], [7.065, 0.706, 21.948], [9.86, 4.742, 15.803], [1.679, 7.335, 19.886], [9.826, 7.97, 19.25], [3.256, 0.706, 23.471], [2.015, 8.724, 16.103], [0.401, 2.462, 21.457], [2.929, 9.457, 21.656], [1.755, 9.47, 17.992], [9.652, 5.956, 23.044], [7.064, 4.207, 21.948], [5.65, 2.462, 21.464], [1.066, 4.028, 16.58], [6.919, 0.706, 19.756], [3.255, 7.706, 23.469], [0.261, 9.726, 19.262], [2.928, 5.957, 21.658], [9.619, 1.062, 19.393], [6.711, 1.157, 13.482], [4.038, 9.623, 11.957], [4.332, 1.538, 13.082], [6.185, 0.882, 15.822], [7.64, 5.461, 12.372], [6.759, 2.478, 17.816], [8.943, 2.065, 16.637], [9.657, 4.63, 13.62], [3.04, 3.798, 12.633], [2.23, 1.16, 14.301], [5.813, 3.547, 15.581], [0.425, 2.338, 14.955], [5.623, 9.141, 15.736], [6.195, 5.67, 17.254], [1.216, 9.541, 14.526], [4.383, 0.865, 19.642], [9.654, 8.758, 14.282], [8.123, 4.312, 17.126], [4.58, 5.48, 15.601]]}, "notes_on_the_results": {"known_limit": "Where our DFT code holds a lanthanide's 4f shell in the core, it uses pslibrary's PAW files with an added f projector. That projector was set by agreement with VASP, so a repeat in VASP isn't wholly independent. "}, "run_times": ["melt and quench of 2 cells with the learned potential PET-MAD, 64 runs (164 atoms): 2,110 to 5,670 s each on 4 vCPUs (AMD EPYC, Intel Xeon).", "r²SCAN relaxation in VASP, 128 runs (164 atoms): 1,532 to 10,243 s each on 16 vCPUs (AMD EPYC, Intel Xeon).", "HSE06 single point in VASP, 4 runs (164 atoms): 1,679 to 2,540 s each on 16 vCPUs (AMD EPYC, Intel Xeon)."]}